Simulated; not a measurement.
{"formula": "FeAl2O4", "space_group": "Fd-3m", "property": "the elastic constants, and the bulk, shear and Young's moduli, in a hybrid", "method": {"name": "small strains in a hybrid, starting from the crystal as relaxed in B3LYP", "program": "dft", "run_in": "B3LYP", "as_run": ["The DFT code strained the relaxed crystal in B3LYP. Its stresses aren't corrected for its coarse k-mesh, since r²SCAN may not hold this insulator's state."], "in_general": "The crystal is strained slightly along each independent direction, in the hybrid that relaxed it and its own magnetic order. Each cell's atoms are relaxed on a coarse k-mesh, and r²SCAN's change of stress on a fine one corrects for that, except in a magnetic or correlated insulator, or where a strain nearly closes r²SCAN's gap. The moduli are Hill's means at 0 K. The DFT code relaxes the crystal and each strained cell's atoms, and gives the stresses. Our own scripts combine them and fit the constants."}, "caution": "Some of these results are doubtful; see the notes after them.", "structure": {"origin_choice": 2, "cell": {"a": 8.192}, "sites": [["Fe", "8a", 0.125, 0.125, 0.125], ["Al", "16d", 0.5, 0.5, 0.5], ["O", "32e", 0.2655, 0.2655, 0.2655]], "relaxed_in": "B3LYP", "starting_structure": "a calculated one from the Materials Project"}, "values": {"bulk_modulus_in_GPa": 198, "shear_modulus_in_GPa": 88, "Young's_modulus_in_GPa": 230}, "notes_on_the_results": {"notes": ["The DFT code strained the relaxed crystal in B3LYP. Its stresses aren't corrected for its coarse k-mesh, since r²SCAN may not hold this insulator's state.", "Elastic constants in GPa (atoms relaxed under strains of about 1%, averaged over magnetic domains): C₁₁ = 267, C₁₂ = 164, C₄₄ = 126.", "A polycrystal, by Hill's mean: bulk modulus 198 GPa, shear modulus 87.9 GPa, Young's modulus 230 GPa, Poisson's ratio 0.31."]}, "run_times": {"this_calculation": ["B3LYP relaxation in a fixed cell for the elastic constants, 5 runs (14 atoms, 75 k-points, spin-polarised): from 2.2 min (3 steps) to 21 min (7 steps) on 16 vCPUs, summing to 45 min."]}}